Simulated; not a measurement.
{"formula": "RaPbSe2", "space_group": "Pmm2", "property": "spin–orbit splittings at the band edges", "method": {"name": "r²SCAN with spin–orbit coupling", "program": "dft", "known_error": "In our tests on 11 semiconductors with no atom heavier than tellurium, r²SCAN's split-off energies were typically 5% under the measured ones (in Carrier and Wei, arXiv:cond-mat/0403409), while its gaps are usually too narrow, and its spin splittings have had only one test against measurement (Sakano et al., arXiv:1205.3005)."}, "notes": ["The bands, and so the gap, were made self-consistent with spin–orbit coupling, with no atom moved.", "Coordinates of k are in the reciprocal axes of the conventional cell.", "The remaining notes are on the crystal's structure and ground state.", "Nearly all the compounds of Ra from which the hull is built are copies of like elements' compounds, so a missing competing phase is likelier than usual.", "Without spin–orbit coupling, the gap in r²SCAN+rVV10 of a compound of Pb, Bi or Po can be far wider than the real one, as it is in PbTe and Bi₂Te₃.", "With spin–orbit coupling a gap in r²SCAN+rVV10 is usually too narrow, so it needn't be nearer the real one than the gap without."], "values": {"r²SCAN_gap_without_the_coupling_eV": 1.43, "r²SCAN_gap_with_the_coupling_eV": 0.76, "valence_top_at": "near k = (0.05, 0.5, 0.5)", "conduction_bottom_at": "near k = (0.05, 0.5, 0.5)", "valence_spin_splitting_meV": 53, "conduction_spin_splitting_meV": 420, "conduction_spin_splitting_coefficient_α_eV_Å": 3.4}, "structure": {"cell": {"a": 4.563, "b": 6.452, "c": 4.782}, "sites": [["Ra", "1a", 0, 0, 0], ["Pb", "1d", 0.5, 0.5, 0.4849], ["Se", "1b", 0, 0.5, 0.103], ["Se", "1c", 0.5, 0, 0.4995]], "relaxed_in": "r²SCAN+rVV10", "starting_structure": "a guess, made by putting other elements into another crystal's structure, with its cell estimated from like compounds, by learned potentials and a fit to DFT's volumes"}, "ground_state": {"method": "r²SCAN+rVV10", "program": "dft", "energy_above_hull_meV_per_atom": 51, "magnetic_order": "none"}, "notes_on_the_results": {"notes": ["Without the coupling, the conduction edge at the zone-boundary point k = (0, 0.5, 0.5) has three levels within 1.67 eV. With it, the second pair of levels there lies 1.20 eV higher than the first, and the third 2.30 eV higher. The closest fit to one threefold level has a split-off energy of 1.33 eV. That doesn't count as a value, since levels so far apart may be unrelated, and fit by chance.", "Without the coupling, the valence edge isn't a threefold level that lies clear of the other bands, so it gets no split-off energy.", "Spins at the valence edge: the band's two branches lie 53 meV apart. The edge lies 0.072 Å⁻¹ from the zone-boundary point k = (0, 0.5, 0.5), where time reversal makes them meet, and 39 meV higher than the band there. The mean of the two branches is higher at the edge too, and without the coupling the edge already lies 0.07 Å⁻¹ from that point. So it has been moved by something besides the splitting, and no linear coefficient describes it. Close to that point the band's branches part by 2αk, with α of 0.47 eV Å along [1 0 0], 0.14 along [0 1 0], and next to nothing at right angles to both, which doesn't count as the edge's.", "Spins at the conduction edge: the band's two branches lie 424 meV apart. The edge lies 0.072 Å⁻¹ from the zone-boundary point k = (0, 0.5, 0.5), where time reversal makes them meet, and 146 meV lower than the band there. Near that point they part by 2αk, with a linear coefficient α of 3.35 eV Å along [1 0 0], 0.86 along [0 1 0], and next to nothing at right angles to both. The spins mix Rashba's pattern with Dresselhaus's. Their component along any one axis makes up at most 87% of their squared length, with each direction of k weighted by its splitting squared. Rashba's pattern makes up 84% of the spins' squared length, with the same weights."]}, "run_times": {"this_property": ["r²SCAN single point, 2 runs (4 atoms): 8 s (72 k-points) and 20 s (280 k-points) on 4 vCPUs (Intel Xeon).", "r²SCAN single point with band energies, 3 runs (4 atoms, 72 k-points): from 8 s (bands at 13 k-points) to 22 s (bands at 109 k-points) on 4 vCPUs (Intel Xeon), summing to 43 s.", "r²SCAN+SOC single point with band energies (4 atoms, 72 k-points, with a search for the band edges over many further k-points): 86 s on 16 vCPUs (Intel Xeon).", "Together these used 28 vCPU-minutes."]}}